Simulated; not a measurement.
{"formula": "CuAuAl2O4", "space_group": "P-6m2", "property": "lattice thermal conductivity", "of": {"temperature_K": 300}, "method": {"name": "the phonons' Boltzmann equation with three-phonon, four-phonon and isotope scattering, and wave-like tunnelling between branches, on forces from r²SCAN", "program": "The DFT code, phono3py 4.13 and FourPhonon 1.3, with our own scripts for the force constants", "known_error": "In our test of r²SCAN near 300 K on 44 crystals that are bonded in three dimensions, it lay typically 13% above single crystals' measured values and 50% above polycrystals', and one in ten was off by a factor of 2."}, "notes": ["Cu and Au are ordered here on sites with like surroundings, over which a real sample may mix them at random. The conductivity is the ordered model's. Scattering by disorder is left out, so the disordered alloy's may be several times lower, above all where it mixes unlike masses.", "The conductivity is a mean over directions, for the perfect lattice as it is at 0 K, whether or not that survives to this temperature.", "The force constants were fitted to the forces in 108 randomly displaced supercells, with Born charges found by perturbation theory with r²SCAN.", "The strongest bonds set the cubic forces' share, which says little of a loosely held atom.", "The carriers' medians are weighted by the heat that each mode carries, and that of the free path needn't be the product of the other two. These medians follow whichever modes still carry the heat, so more scattering can raise them.", "Branches are counted from the lowest at each wavevector.", "The phonons' mesh has 1,445 wavevectors, and a listed mode's share of the heat is that of all its equivalent wavevectors together. The modes nearest Γ also stand for the longer waves that the mesh misses, so their shares, and those of the lowest frequencies, depend on the mesh.", "Tunnelling between branches is in the conductivity, and is left out of the shares of the heat and of the medians.", "The grains' walls are taken to scatter every phonon. The values by axis within one grain include tunnelling.", "An element's sites are numbered in the order in which the structure lists them.", "Wavevectors q are in the reciprocal axes of the conventional cell.", "The values leave out spin–orbit coupling.", "The remaining notes are on the crystal's structure and ground state.", "r²SCAN binds monovalent Cu in oxides too weakly against divalent Cu and the metal, by about 0.1 eV for each Cu atom in our test against measurement. So it makes Cu₂O unstable against CuO and Cu, though the real one is stable.", "r²SCAN puts Cu's and Ag's filled d levels too high, so such a compound's gap is typically 0.8 to 1.5 eV too narrow, and can close."], "values": {"conductivity_W_per_m_K": 35, "conductivity_by_axis_W_per_m_K": {"a": 39, "b": 39, "c": 26}, "isotopically_pure_conductivity_W_per_m_K": 35, "conductivity_in_100_nm_grains_W_per_m_K": 21, "conductivity_by_axis_within_one_100_nm_grain_W_per_m_K": {"a": 26, "b": 26, "c": 8.8}, "frequency_below_which_heat_is_carried_in_100_nm_grains_cm-1": {"50%": 214, "90%": 424}, "percent_of_heat_by_the_lowest_three_branches_in_100_nm_grains": 20, "lattice_thermal_diffusivity_mm2_per_s": 12, "isochoric_heat_capacity_MJ_per_m3_K": 2.84, "heat_carriers": {"median_free_path_nm": 41, "median_speed_km_per_s": 3.9, "median_lifetime_ps": 11, "percent_of_heat_capacity_that_carries_half_the_heat": 3.8}, "frequency_below_which_heat_is_carried_cm-1": {"50%": 127, "90%": 385}, "percent_of_heat_by_frequency_cm-1": {"0 to 50": 18, "50 to 100": 26, "100 to 150": 8, "150 to 200": 11, "200 to 250": 9, "250 to 300": 7, "300 to 350": 7, "350 to 400": 6, "400 to 450": 4, "over 450": 4}, "percent_of_heat_by_branch": {"1": 12, "2": 14, "3": 12, "4": 4, "5": 5, "6": 5, "7 to 24": 47}, "modes_that_carry_the_most_heat": [{"branch": 1, "at": "q = (1/17, 0, 0)", "equivalent_wavevectors": 6, "frequency_cm-1": 18, "speed_km_per_s": 2.4, "lifetime_ps": 520, "percent_of_heat": 3.5}, {"branch": 3, "at": "q = (0, 0, 1/5)", "equivalent_wavevectors": 2, "frequency_cm-1": 48, "speed_km_per_s": 8.3, "lifetime_ps": 160, "percent_of_heat": 3.0}, {"branch": 3, "at": "q = (1/17, 0, 1/5)", "equivalent_wavevectors": 12, "frequency_cm-1": 55, "speed_km_per_s": 5.3, "lifetime_ps": 49, "percent_of_heat": 2.6}, {"branch": 2, "at": "q = (0, 0, 1/5)", "equivalent_wavevectors": 2, "frequency_cm-1": 12, "speed_km_per_s": 2.2, "lifetime_ps": 1500, "percent_of_heat": 2.0}, {"branch": 1, "at": "q = (0, 0, 1/5)", "equivalent_wavevectors": 2, "frequency_cm-1": 12, "speed_km_per_s": 2.2, "lifetime_ps": 1500, "percent_of_heat": 2.0}, {"branch": 2, "at": "q = (1/17, 1/17, 1/5)", "equivalent_wavevectors": 12, "frequency_cm-1": 51, "speed_km_per_s": 4.7, "lifetime_ps": 48, "percent_of_heat": 1.6}, {"branch": 2, "at": "q = (1/17, 0, 1/5)", "equivalent_wavevectors": 12, "frequency_cm-1": 41, "speed_km_per_s": 3.7, "lifetime_ps": 56, "percent_of_heat": 1.5}, {"branch": 5, "at": "q = (1/17, 0, 2/5)", "equivalent_wavevectors": 12, "frequency_cm-1": 94, "speed_km_per_s": 5.5, "lifetime_ps": 33, "percent_of_heat": 1.4}], "heat_capacity_weighted_anharmonic_linewidth_percent_of_frequency": 1.2, "cubic_forces_at_classical_thermal_displacements_percent_of_harmonic": 14, "four_phonon_percent_of_heat_carrying_phonons_scattering": 7, "tunnelling_percent_of_conductivity": 1}, "structure": {"cell": {"a": 2.875, "c": 11.766}, "sites": [["Cu", "1a", 0, 0, 0], ["Au", "1d", "1/3", "2/3", 0.5], ["Al", "2i", "2/3", "1/3", 0.2394], ["O", "2g", 0, 0, 0.158], ["O", "2h", "1/3", "2/3", 0.3198]], "relaxed_in": "r²SCAN", "starting_structure": "a calculated one from the Open Quantum Materials Database"}, "ground_state": {"method": "r²SCAN", "program": "dft", "energy_above_hull_meV_per_atom": 77, "magnetic_order": "none"}, "notes_on_the_results": {"notes": ["The conductivity would be 17% higher without four-phonon scattering, and 4% lower in the relaxation-time approximation.", "Our own correction for the longest sound waves, which phono3py's mesh samples poorly, gives 6% of the conductivity.", "By the fitted force constants, the lowest optical mode at Γ is 74 cm⁻¹, moving the atoms mostly perpendicular to c, with 52% of its kinetic energy on O (26% on O2 and 26% on O1) and 48% on Al; and the lowest mode of the waves that double the cell, at A, is 28 cm⁻¹, moving the atoms mostly perpendicular to c, with 75% of its kinetic energy on Au, 13% on O and 11% on Al. Under 40 cm⁻¹ the fit can be off by tens of cm⁻¹, and can hide a weak instability. A mode can be low because its atoms are heavy, so these shares needn't show which atom is held most loosely.", "A separate calculation of its harmonic spectrum, by frozen waves, found no imaginary mode at its own wavevectors."]}, "run_times": {"this_property": ["Drawing of randomly displaced supercells: 1 s on 4 vCPUs (AMD EPYC).", "r²SCAN single point, 54 runs (40 atoms): from 9 s to 18 s (both of those: 24 k-points) on 16 vCPUs (AMD EPYC), summing to 11 min.", "r²SCAN single point, 58 runs: from 13 s (24 atoms, 36 k-points) to 26 s (32 atoms, 24 k-points) on 4 vCPUs (AMD EPYC), summing to 19 min.", "r²SCAN DFPT permittivity and Born charges with their ground state (8 atoms, 300 k-points, further k-points of its own for the field's response): 29 s on 4 vCPUs (AMD EPYC).", "phono3py and FourPhonon, phonon Boltzmann transport with three-phonon scattering and randomly sampled four-phonon processes, after a fit of force constants to given forces (8 atoms, 1,445 three-phonon q-points): 5.0 min on 16 vCPUs (AMD EPYC).", "Together these used 5.5 vCPU-hours."]}}